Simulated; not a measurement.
{"material": "amorphous SiO₂/largely crystalline HfO₂ with an oxide layer of 75% V and 25% Sc", "family": "dipole layers between amorphous silica and largely crystalline hafnia", "design": {"dopant": "V", "codopant": "Sc", "share": 25}, "added_cations_1e14_per_cm2": {"Sc": 1.81, "V": 5.44}, "method": "Learned potentials made this structure. NEP89 quenched the two films, and PET-MAD relaxed them, and then, with every mass set to 25 u, melted the middle of the stack at 5000 K, held it at 3200 K for 4.5 ps, cooled it to 1400 K in 9 ps and then to 100 K, and relaxed it. r²SCAN at 500 eV (PAW, Γ point, dipole correction) then relaxed it for up to 12 steps, towards 0.12 eV/Å. Atoms tagged 0 stayed where the potentials put them, and those tagged 2 moved as one body. The undoped stacks' and crystalline oxides' values were calculated beforehand in the DFT code, with the same PAW files. A threshold shift is the vacuum step of a blank, which is the same stack with a layer of HfO₂, less this stack's.", "check_against_measurements": "This method missed its check: for six elements, differences between mean shifts were 0.32 V off, where 0.25 was allowed and predicting no change gives 0.44. That supports a large change's direction, and not its size. The other quantities are unchecked. Measured with Sc alone, in other stacks: −0.05 V for a whole film of its oxide, with fixed charge taken out (Adachi et al., ECS Transactions 11(4), 157, 2007). No measured shift was compared for V.", "limits": "There is no silicon channel, gate metal or fixed charge, and the layer was put at the interface by hand. The potentials have no explicit long-range electrostatics. PET-MAD's energies favour large dipoles more than r²SCAN's do, so it probably exaggerates differences between layers. The slab's free faces can set its gap. The melt's height is fixed by an assumed volume for each oxide, which the added thickness mostly repeats.", "note": "This is one small glass. Its step scatters from glass to glass by 0.6 to 1.2 V, depending on the layer, so only the mean of many is a prediction. A state's shares are as the DFT code divides it among the atoms, and another division would give other shares.", "zero_of_the_shifts": "The blank only adds HfO₂ to HfO₂, which should shift nothing, yet its vacuum step lies 0.26 ± 0.05 V from that of the stack with no layer, for an unknown cause. So the zero of these shifts is unsure by about that much, and those from the blank were mostly more negative than the measured ones. This layer's mean shift is negative from the blank and positive from the stack with no layer, so the calculation doesn't show which way it moves a threshold.", "threshold_shift_of_all_cells_V": {"mean": -0.127, "standard_error": 0.072, "cells": 121, "mean_from_the_stack_with_no_layer": 0.141}, "r2SCAN": {"vacuum_step_hafnia_less_silica_eV": -1.776, "slab_gap_eV": 2.386, "highest_filled_state_shares": {"O": 0.95, "Si": 0.0, "Hf": 0.04, "V": 0.0, "Sc": 0.0}, "lowest_empty_state_shares": {"O": 0.19, "Si": 0.0, "Hf": 0.02, "V": 0.79, "Sc": 0.01}, "threshold_shift_V": -0.223, "largest_force_left_eV_per_angstrom": 0.202, "dopants": {"Sc": {"effective_coordination_number": 5.11, "oxygen_bond_angstrom": 2.114, "share_of_its_oxygens_on_Si": 0.2, "share_of_its_oxygens_on_Hf": 0.3}, "V": {"effective_coordination_number": 3.96, "oxygen_bond_angstrom": 1.727, "share_of_its_oxygens_on_Si": 0.13, "share_of_its_oxygens_on_Hf": 0.43}}, "Si_O_Si_bridges": 46, "oxygens_on_one_Si": 4, "O_O_bonds": 0}, "HSE06_on_that_structure": {"vacuum_step_hafnia_less_silica_eV": -1.857, "slab_gap_eV": 3.682}, "structure_from_the_learned_potentials": {"cell_angstrom": [10.5, 10.5, 30.0], "elements": "O O O O Si O O Si O O O Si O O Si O O Si O O O O O O O O O O Si O Si O Si O O Si O Si O O O O Si O Si O O Si O O Si Si Si O O Si O O O O O Si Si O Si Si O Si Si Si O O O O O O O O O O O Hf Hf O Hf Hf O O O O O O O O O O O O O Hf O Hf O Hf O O O Hf O O O O Hf O O O O O Hf O Hf O Hf Hf Hf Hf Hf Hf Hf Hf O O O Hf Hf O O Hf O O O Hf O Hf O O O O V Sc O V O V O O O V O O O V O O V Sc O O O O", "tags": "10111101010011110011001101001001100010001001010101010111000000010100100111211111222121211122212122222212121112221111221211211111212212222222111211111111111111111111111111", "positions_angstrom": [[1.372, 2.118, 9.898], [8.316, 8.392, 5.591], [4.37, 4.879, 12.429], [1.299, 0.895, 12.177], [1.512, 2.369, 11.5], [7.323, 0.1, 11.993], [6.318, 6.711, 5.412], [4.294, 3.323, 12.773], [1.421, 1.264, 5.666], [5.713, 2.518, 12.545], [6.534, 1.057, 6.091], [5.37, 5.598, 6.104], [6.068, 9.054, 10.304], [4.466, 5.292, 9.808], [7.426, 9.142, 11.23], [0.484, 3.617, 11.94], [9.181, 1.003, 5.732], [1.27, 0.757, 8.963], [5.326, 1.016, 10.596], [9.054, 3.678, 10.182], [0.269, 9.429, 5.867], [5.67, 9.144, 5.899], [7.716, 7.927, 12.249], [3.015, 7.349, 9.24], [2.613, 5.385, 7.707], [6.498, 5.854, 11.462], [7.86, 4.992, 8.268], [8.038, 2.604, 7.449], [4.89, 5.857, 11.276], [3.978, 0.631, 5.867], [2.709, 4.539, 6.323], [9.845, 5.877, 10.382], [3.138, 8.186, 10.647], [3.137, 3.019, 6.62], [5.168, 0.045, 8.164], [8.206, 8.943, 8.491], [0.832, 10.079, 9.969], [0.126, 0.5, 6.25], [1.202, 4.577, 5.73], [2.591, 0.856, 8.036], [3.018, 2.755, 11.968], [9.595, 8.329, 7.912], [6.825, 8.054, 6.173], [4.212, 7.315, 11.513], [2.78, 1.459, 6.535], [3.6, 9.649, 10.122], [8.992, 4.563, 5.929], [7.562, 6.327, 12.596], [10.44, 6.802, 5.938], [7.489, 1.715, 19.042], [10.389, 5.257, 6.411], [0.902, 9.881, 11.602], [3.793, 6.082, 8.548], [10.145, 9.561, 12.544], [8.799, 5.231, 12.581], [5.914, 0.963, 12.111], [3.939, 5.173, 5.435], [8.042, 10.459, 7.926], [7.034, 8.044, 7.802], [0.086, 0.824, 7.862], [4.993, 6.322, 7.504], [9.786, 8.22, 6.297], [7.77, 4.099, 6.919], [8.524, 9.019, 10.06], [9.235, 4.966, 9.138], [5.049, 10.194, 9.722], [6.305, 4.276, 6.26], [5.329, 0.082, 6.541], [9.732, 4.554, 11.416], [7.97, 1.132, 6.814], [10.423, 5.112, 8.046], [1.912, 8.571, 11.645], [8.316, 0.198, 17.139], [3.319, 9.379, 14.802], [5.732, 7.006, 24.534], [1.938, 6.861, 20.738], [10.089, 1.778, 18.81], [7.49, 5.13, 18.846], [4.632, 10.434, 20.934], [4.647, 7.04, 20.96], [8.495, 1.754, 22.771], [1.775, 8.751, 24.16], [4.361, 0.003, 23.061], [7.162, 10.455, 20.721], [9.609, 3.505, 23.061], [6.099, 5.197, 20.462], [5.773, 5.249, 22.578], [9.877, 3.489, 20.855], [7.179, 3.483, 20.68], [0.412, 9.152, 15.827], [8.174, 7.001, 24.586], [2.922, 0.002, 24.584], [3.246, 5.253, 22.772], [2.169, 2.144, 15.866], [0.482, 7.004, 24.532], [9.888, 7.085, 20.621], [5.732, 3.502, 24.536], [0.525, 8.751, 22.575], [2.923, 3.502, 24.588], [1.774, 5.252, 24.16], [8.174, 0.002, 24.584], [7.027, 8.751, 24.161], [7.737, 8.726, 19.003], [1.775, 1.75, 24.16], [4.635, 5.281, 19.06], [0.523, 5.253, 22.574], [9.895, 10.492, 20.903], [0.757, 8.778, 20.479], [1.959, 3.542, 20.64], [3.246, 1.754, 22.772], [8.497, 8.752, 22.771], [8.494, 5.253, 22.77], [8.524, 6.858, 18.887], [2.214, 10.18, 17.326], [0.716, 4.916, 16.193], [8.54, 8.491, 14.92], [8.174, 3.504, 24.588], [5.773, 1.744, 22.578], [3.454, 6.992, 19.35], [0.522, 1.743, 22.576], [3.524, 3.467, 19.205], [4.714, 8.718, 18.951], [7.026, 1.75, 24.162], [6.117, 8.716, 20.444], [3.398, 10.456, 19.247], [0.766, 5.205, 20.472], [0.812, 1.806, 20.462], [8.581, 3.419, 19.068], [4.36, 3.504, 23.064], [6.06, 1.703, 20.5], [2.923, 7.002, 24.586], [5.774, 8.75, 22.578], [1.94, 0.076, 20.667], [9.611, 0.003, 23.059], [7.026, 5.252, 24.162], [3.246, 8.752, 22.771], [0.482, 3.504, 24.53], [4.361, 7.004, 23.061], [5.733, 0.003, 24.534], [0.482, 0.003, 24.532], [4.106, 3.299, 14.38], [8.626, 0.029, 19.194], [2.094, 7.22, 17.049], [9.611, 7.003, 23.059], [5.029, 0.077, 13.162], [7.888, 0.983, 14.63], [10.471, 9.504, 18.615], [2.177, 1.837, 18.804], [3.784, 2.469, 15.854], [9.555, 10.102, 14.314], [4.712, 0.94, 15.896], [1.088, 8.732, 17.252], [2.124, 5.231, 18.727], [8.539, 1.514, 16.106], [8.408, 3.02, 16.937], [10.239, 7.252, 17.642], [10.088, 5.062, 18.762], [7.234, 7.605, 15.395], [7.038, 6.336, 14.146], [10.205, 1.218, 15.612], [4.652, 3.473, 20.916], [0.888, 5.843, 17.452], [4.062, 3.459, 17.156], [5.85, 8.722, 15.381], [4.756, 10.004, 14.818], [0.979, 1.26, 17.218], [7.158, 6.926, 20.564], [7.542, 6.992, 16.905], [4.646, 1.666, 19.053], [2.248, 8.635, 19.145]]}, "structure_after_r2SCAN": {"cell_angstrom": [10.5, 10.5, 30.0], "elements": "O O O O Si O O Si O O O Si O O Si O O Si O O O O O O O O O O Si O Si O Si O O Si O Si O O O O Si O Si O O Si O O Si Si Si O O Si O O O O O Si Si O Si Si O Si Si Si O O O O O O O O O O O Hf Hf O Hf Hf O O O O O O O O O O O O O Hf O Hf O Hf O O O Hf O O O O Hf O O O O O Hf O Hf O Hf Hf Hf Hf Hf Hf Hf Hf O O O Hf Hf O O Hf O O O Hf O Hf O O O O V Sc O V O V O O O V O O O V O O V Sc O O O O", "tags": "10111101010011110011001101001001100010001001010101010111000000010100100111211111222121211122212122222212121112221111221211211111212212222222111211111111111111111111111111", "positions_angstrom": [[1.246, 2.132, 9.845], [8.316, 8.392, 5.591], [4.393, 4.762, 12.457], [1.31, 0.889, 12.145], [1.474, 2.349, 11.428], [7.334, -0.182, 12.185], [6.318, 6.711, 5.412], [4.166, 3.192, 12.695], [1.421, 1.264, 5.666], [5.561, 2.342, 12.656], [6.534, 1.057, 6.091], [5.37, 5.598, 6.104], [6.092, 8.926, 10.27], [4.349, 5.216, 9.807], [7.433, 8.974, 11.201], [0.468, 3.581, 11.939], [9.181, 1.003, 5.732], [1.27, 0.757, 8.963], [5.591, 0.896, 10.661], [9.07, 3.637, 10.134], [0.269, 9.429, 5.867], [5.67, 9.144, 5.899], [7.777, 7.71, 12.136], [3.077, 7.389, 9.23], [2.613, 5.385, 7.707], [6.444, 5.732, 11.295], [7.86, 4.992, 8.268], [8.038, 2.604, 7.449], [4.822, 5.752, 11.262], [3.978, 0.631, 5.867], [2.709, 4.539, 6.323], [9.813, 5.845, 10.42], [3.168, 8.184, 10.664], [3.137, 3.019, 6.62], [5.168, 0.045, 8.164], [8.206, 8.943, 8.491], [0.872, 10.061, 9.957], [0.126, 0.5, 6.25], [1.202, 4.577, 5.73], [2.591, 0.856, 8.036], [3.028, 2.744, 11.648], [9.595, 8.329, 7.912], [6.825, 8.054, 6.173], [4.174, 7.224, 11.541], [2.78, 1.459, 6.535], [3.682, 9.659, 10.204], [8.992, 4.563, 5.929], [7.473, 6.141, 12.474], [10.44, 6.802, 5.938], [6.743, 1.386, 18.742], [10.389, 5.257, 6.411], [0.898, 9.872, 11.592], [3.793, 6.082, 8.548], [10.073, 9.572, 12.458], [8.701, 5.056, 12.56], [5.92, 0.79, 12.275], [3.939, 5.173, 5.435], [8.042, 10.459, 7.926], [7.034, 8.044, 7.802], [0.086, 0.824, 7.862], [4.993, 6.322, 7.504], [9.786, 8.22, 6.297], [7.77, 4.099, 6.919], [8.545, 9.029, 10.056], [9.235, 4.966, 9.138], [5.132, 10.159, 9.733], [6.305, 4.276, 6.26], [5.329, 0.082, 6.541], [9.705, 4.48, 11.4], [7.97, 1.132, 6.814], [10.423, 5.112, 8.046], [1.915, 8.567, 11.633], [7.633, -0.016, 16.8], [2.751, 9.257, 14.318], [5.037, 6.635, 24.231], [1.261, 6.498, 20.511], [9.35, 1.467, 18.491], [6.727, 4.793, 18.56], [3.946, 10.065, 20.629], [3.978, 6.66, 20.679], [7.799, 1.383, 22.469], [1.079, 8.38, 23.857], [3.666, -0.368, 22.758], [6.469, 10.119, 20.426], [8.913, 3.134, 22.758], [5.373, 4.839, 20.168], [5.078, 4.878, 22.275], [9.178, 3.128, 20.556], [6.465, 3.133, 20.41], [-0.306, 9.15, 15.633], [7.479, 6.63, 24.284], [2.227, -0.369, 24.282], [2.55, 4.882, 22.47], [1.533, 1.65, 15.534], [-0.214, 6.633, 24.229], [9.185, 6.741, 20.361], [5.037, 3.131, 24.233], [-0.171, 8.38, 22.272], [2.227, 3.131, 24.285], [1.079, 4.881, 23.857], [7.478, -0.369, 24.282], [6.331, 8.38, 23.859], [7.04, 8.402, 18.713], [1.079, 1.379, 23.858], [3.87, 4.896, 18.789], [-0.173, 4.882, 22.271], [9.186, 10.148, 20.586], [0.029, 8.425, 20.153], [1.228, 3.193, 20.285], [2.55, 1.382, 22.469], [7.801, 8.38, 22.468], [7.799, 4.882, 22.467], [7.802, 6.502, 18.632], [1.645, 9.792, 17.046], [-0.166, 4.576, 15.937], [7.819, 8.492, 14.744], [7.478, 3.133, 24.285], [5.077, 1.373, 22.276], [2.753, 6.611, 19.123], [-0.173, 1.372, 22.273], [2.781, 3.07, 18.91], [3.965, 8.335, 18.692], [6.33, 1.379, 23.86], [5.424, 8.383, 20.159], [2.687, 10.078, 18.914], [0.044, 4.876, 20.169], [0.079, 1.429, 20.129], [7.848, 3.095, 18.804], [3.664, 3.132, 22.762], [5.334, 1.342, 20.204], [2.227, 6.631, 24.283], [5.078, 8.379, 22.275], [1.242, -0.337, 20.324], [8.916, -0.368, 22.756], [6.33, 4.881, 23.86], [2.55, 8.381, 22.468], [-0.213, 3.133, 24.227], [3.665, 6.633, 22.759], [5.037, -0.368, 24.231], [-0.214, -0.368, 24.229], [3.555, 3.022, 14.188], [7.907, -0.286, 18.862], [1.224, 6.9, 16.429], [8.916, 6.632, 22.756], [4.835, -0.191, 13.018], [7.053, 0.945, 14.346], [9.817, 9.308, 18.292], [1.417, 1.442, 18.474], [3.119, 2.1, 15.581], [8.91, 10.036, 13.956], [4.135, 0.632, 15.676], [0.398, 8.413, 16.94], [1.366, 4.972, 18.376], [7.784, 1.358, 15.819], [7.618, 2.813, 16.687], [9.569, 7.014, 17.465], [9.322, 4.779, 18.493], [6.654, 7.41, 15.18], [6.733, 6.153, 13.93], [9.446, 1.128, 15.262], [3.938, 3.086, 20.608], [0.15, 5.568, 17.118], [3.283, 3.108, 16.887], [5.124, 8.312, 15.181], [4.225, 9.726, 14.571], [0.234, 0.761, 16.862], [6.458, 6.579, 20.278], [6.971, 6.722, 16.655], [3.898, 1.28, 18.752], [1.438, 8.138, 18.726]]}, "run_times": ["melt and quench of 2 cells with the learned potential PET-MAD, 64 runs (170 atoms): 3,135 to 6,532 s each on 4 vCPUs (AMD EPYC).", "r²SCAN relaxation, 127 runs (170 atoms): 95 to 1,466 s each on 16 vCPUs (AMD EPYC, Intel Xeon).", "HSE06 single point, 4 runs (170 atoms): 606 to 835 s each on 16 vCPUs (AMD EPYC)."]}